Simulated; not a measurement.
{"formula": "In8Ga2Bi", "space_group": "C2/m", "property": "electric field gradients and quadrupole couplings", "method": {"name": "r²SCAN", "program": "dft", "known_error": "In our tests on 74 crystals, 83 quadrupole couplings of various elements lay typically 10% from the measured ones, and within 25% four times in five, though small ones can be far off."}, "notes": ["The gradients are for atoms at rest. Vzz is the tensor's principal value of largest size. A coupling is the size of eQVzz/h, for the isotope's tabulated quadrupole moment Q (Stone, IAEA, INDC(NDS)-0833, 2021, and for Bi arXiv:2503.19488). A site's number counts its element's sites in the structure's order. The gradients are calculated with harder PAW data than usual, which can change the gradients at elements other than Bi by about a tenth.", "Spin–orbit coupling is left out, which can move the gradients at and beside In and Bi. In our tests it moved some heavy elements' by next to nothing, and Bi's in Bi₂Se₃ by over half."], "caution": "Some of these results are doubtful; see the notes after them.", "values": {"sites": {"In1": {"Vzz_1e21_V_per_m2": -7.12, "asymmetry": 0.69, "isotope": "115In", "quadrupole_coupling_size_MHz": 133, "highest_NQR_line_MHz": 21.3}, "In2": {"Vzz_1e21_V_per_m2": 5.76, "asymmetry": 0.17, "isotope": "115In", "quadrupole_coupling_size_MHz": 108, "highest_NQR_line_MHz": 17.9}, "In3": {"Vzz_1e21_V_per_m2": 6.2, "asymmetry": 0.94, "isotope": "115In", "quadrupole_coupling_size_MHz": 116, "highest_NQR_line_MHz": 17.8}, "Ga": {"Vzz_1e21_V_per_m2": 3.34, "asymmetry": 0.22, "isotope": "69Ga", "quadrupole_coupling_size_MHz": 13.8, "highest_NQR_line_MHz": 6.96}, "Bi": {"Vzz_1e21_V_per_m2": 12.5, "asymmetry": 0.88, "Vzz_axis": "along b", "isotope": "209Bi", "quadrupole_coupling_size_MHz": 127, "highest_NQR_line_MHz": 19.8}}}, "structure": {"cell": {"a": 16.035, "b": 6.297, "c": 5.759, "beta": 102.18}, "sites": [["In", "4i", 0.2091, 0, 0.0505], ["In", "4i", 0.4011, 0, 0.9677], ["In", "8j", 0.0964, 0.251, 0.5449], ["Ga", "4i", 0.2524, 0, 0.5626], ["Bi", "2a", 0, 0, 0]], "relaxed_in": "r²SCAN", "starting_structure": "a calculated one from the Alexandria database"}, "ground_state": {"method": "r²SCAN", "program": "dft", "energy_above_hull_meV_per_atom": 78, "magnetic_order": "none"}, "notes_on_the_results": {"notes": ["At Bi, a coarser mesh of k-points changes the gradient by 23%.", "By Löwdin's projections, Bi's p orbital along the axis of Vzz holds 0.95 electrons, and the two across it 1.00 each on average. These counts move charge from anions to cations, so they compare only between sites with like neighbours, and to about 0.03 electron. In our tests an imbalance of under 0.2 electron followed the gradient poorly.", "At In1, In2, In3 and Ga, a coarser mesh of k-points may change the gradient by up to a quarter, or by 0.04 × 10²¹ V/m² where it is small.", "Where the asymmetry is near 1, Vzz's sign and axis say little."]}, "run_times": {"this_property": ["r²SCAN single point with electric field gradients, 2 runs (11 atoms, 800 eV cutoff): 47 s (336 k-points) and 74 s (720 k-points) on 16 vCPUs (AMD EPYC).", "r²SCAN single point (11 atoms, 336 k-points): 18 s on 16 vCPUs (AMD EPYC).", "Together these used 37 vCPU-minutes."]}}